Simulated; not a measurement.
{"conductor": "Mo (bcc)", "boundary": "Σ17 (530)[001] symmetric tilt boundary", "disorientation_deg": 28.1, "guest": "N", "series": ["The resistance that guests add to the Σ17 (530)[001] symmetric tilt boundary of Mo (bcc)", "The resistance that N adds to conductors' grain boundaries"], "method": "Landauer transmission at zero bias between two semi-infinite perfect crystals, from plane-wave PAW DFT in our DFT code, in r²SCAN, PBEsol and LAK (the meta-GGA of Lebeda, Aschebrock and Kümmel), all on one structure. The junction's potential comes from a slab of 93 atoms, with about 15 Å or more of each crystal, k-points that span 38 Å or more, a Gaussian smearing of 0.1 eV and no search for lower electronic states. Each crystal's potential comes from a bulk run of its own. The plane waves fade out smoothly around 510 eV in r²SCAN, 480 eV in PBEsol and 570 eV in LAK. The conductance per area, G, is averaged over the electrons' energies at 300 K, with the atoms at rest, and is summed over 1,105 inequivalent k-points in r²SCAN, which the program refined. With G₁ and G₂ the perfect crystals' ballistic conductances, the specific resistance is 1/G − (1/G₁ + 1/G₂)/2, a formula that takes the arriving electrons' directions to be randomised. 1 fΩ m² is 10⁻¹⁵ Ω m². Those sizes and methods are of the cell with 3.46 guests per nm². The clean boundary has the same cutoffs, in its own repeat.", "structure_found_by": "The clean boundary is flat, ordered and at 0 K. 2,924 trials on interatomic potentials, ranked by the learned potential PET-MAD, proposed its forms. r²SCAN relaxed the best in a periodic bicrystal, whose boundaries are about 13 Å apart, and this is the lowest that ended soundly, or the simplest that ties with it. It was then set between two perfect crystals at r²SCAN's lattice, which were held at the offset of that bicrystal's grains, and r²SCAN relaxed the 20 Å between them again, in a slab with about 7 Å or more of each. At 1.15 guests per nm², a learned potential proposed the guest's sites, r²SCAN relaxed 7 of them, and the lowest sound one was taken. Each denser cell starts from that site in a smaller repeat, with no new search, so it needn't be the lowest form at its coverage, and whether it would form wasn't calculated. Every cell was relaxed as a bicrystal with guests at one of its two boundaries, whose grains could part and slide, and then between perfect crystals as the clean one was. The guests are an ordered array, and not a random one. The dilute guest had no moment over 0.1 μB, so no cell has spin.", "tests": "On 15 ordered grain boundaries in 11 conductors, 25 Å of each crystal in the slab changed the resistance by at most 0.5%. Relaxing a region about 10 Å thicker around each of those boundaries changed its resistance by at most 2%. As a second code, SIESTA with TBtrans repeated 200 of our smaller ordered boundaries in PBEsol, on the same structures and by the same formula. Of those, 95 had a guest, and 183 were drawn at random. It gave no result on 2 more. Our DFT code's whole resistance differed from SIESTA's by a median 1.3%, and by at most 20%. In seven null tests, in which the guest was the host's own atom in a shaken supercell, the resistance came within 1.5% of the clean boundary's, and our margin for a real change is twice that. Without the refined run, what the guests add in the main method moved by a median 0.2% of the clean boundary's resistance, and by at most 3%, in 51 cells of 19 cases. A null test at copper's coherent twin was then 3.6% off, so without that run the margin is 7% at a boundary that reflects under a tenth.", "lab_check": "We found no usable measurement of what a known amount of an impurity adds to a boundary's resistance. On elemental metals' clean boundaries this method missed its lab check, as in earlier studies, since real polycrystals resisted up to several times as much.", "the_dilute_site": {"about": "In r²SCAN, PBEsol and RPBE, on r²SCAN's structures, scaled to each method's lattice, at a fixed length and at 0 K. A negative energy favours the boundary over the guest's lowest site in the bulk. In 20 tests, twice the area moved such an energy by about 0.04 eV on average (3 to 6% of the mean size), and by 0.2 eV at most. The lab check above isn't of these energies.", "sort": "an added atom", "distance_from_the_boundary's_plane_A": 1.63, "segregation_energy_eV": {"r²SCAN": -1.95, "PBEsol": -1.89, "RPBE": -1.79}}, "by_coverage": [{"guests_per_nm2": 1.15, "guests'_spacing_along_their_rows_and_between_those_A": [9.5, 9.2], "doubts": ["Some of these results are doubtful; see the notes after them."], "results": {"r²SCAN": {"specific_resistance_fOhm_m2": 0.91, "conductance_per_fOhm_m2": 0.573, "perfect_crystal's_ballistic_conductance_per_fOhm_m2": 1.2, "percent_of_channels_reflected": 52.1, "program's_estimate_of_the_k_sum's_error_in_the_conductance_percent": 0.9}, "PBEsol": {"specific_resistance_fOhm_m2": 0.861, "conductance_per_fOhm_m2": 0.5988, "perfect_crystal's_ballistic_conductance_per_fOhm_m2": 1.24, "percent_of_channels_reflected": 51.6, "program's_estimate_of_the_k_sum's_error_in_the_conductance_percent": 0.8}, "LAK": {"specific_resistance_fOhm_m2": 0.972, "conductance_per_fOhm_m2": 0.544, "perfect_crystal's_ballistic_conductance_per_fOhm_m2": 1.15, "percent_of_channels_reflected": 52.9, "program's_estimate_of_the_k_sum's_error_in_the_conductance_percent": 0.8}}, "clean_boundary's_specific_resistance_fOhm_m2": {"r²SCAN": 0.86, "PBEsol": 0.811, "LAK": 0.937}, "added_resistance_fOhm_m2": {"r²SCAN": 0.049, "PBEsol": 0.05, "LAK": 0.036}, "added_as_percent_of_the_clean": {"r²SCAN": 6, "PBEsol": 6, "LAK": 4}, "agreement": "All 3 methods with a value have it raise the resistance, by 4% to 6%.", "in_r²SCAN": {"guest's_neighbours_within_1.25_times_its_shortest_bonds_A": {"Mo": [2.03, 2.07, 2.1, 2.11, 2.22, 2.22]}, "widening_over_the_clean_boundary_A": 0.05, "grains'_slide_from_the_start_A": 0.07, "largest_change_in_a_distance_under_3.5_A_from_the_start_A": 0.04, "guest's_Bader_charge_e": -1.53}, "notes_on_the_results": {"doubts": ["In r²SCAN and PBEsol and LAK this cell or the clean one lacks the second, refined self-consistent run, so their difference is less sure."]}}, {"guests_per_nm2": 3.46, "guests'_spacing_along_their_rows_and_between_those_A": [3.2, 9.2], "doubts": ["Some of these results are doubtful; see the notes after them."], "results": {"r²SCAN": {"specific_resistance_fOhm_m2": 0.973, "conductance_per_fOhm_m2": 0.5536, "perfect_crystal's_ballistic_conductance_per_fOhm_m2": 1.2, "percent_of_channels_reflected": 53.8, "program's_estimate_of_the_k_sum's_error_in_the_conductance_percent": 0.9}, "PBEsol": {"specific_resistance_fOhm_m2": 0.924, "conductance_per_fOhm_m2": 0.5771, "perfect_crystal's_ballistic_conductance_per_fOhm_m2": 1.24, "percent_of_channels_reflected": 53.3, "program's_estimate_of_the_k_sum's_error_in_the_conductance_percent": 0.9}, "LAK": {"specific_resistance_fOhm_m2": 1.04, "conductance_per_fOhm_m2": 0.5258, "perfect_crystal's_ballistic_conductance_per_fOhm_m2": 1.16, "percent_of_channels_reflected": 54.5, "program's_estimate_of_the_k_sum's_error_in_the_conductance_percent": 0.9}}, "clean_boundary's_specific_resistance_fOhm_m2": {"r²SCAN": 0.86, "PBEsol": 0.811, "LAK": 0.937}, "added_resistance_fOhm_m2": {"r²SCAN": 0.112, "PBEsol": 0.113, "LAK": 0.101}, "added_as_percent_of_the_clean": {"r²SCAN": 13, "PBEsol": 14, "LAK": 11}, "agreement": "All 3 methods with a value have it raise the resistance, by 11% to 14%.", "in_r²SCAN": {"guest's_neighbours_within_1.25_times_its_shortest_bonds_A": {"Mo": [2.04, 2.09, 2.12, 2.12, 2.23, 2.24]}, "widening_over_the_clean_boundary_A": 0.17, "grains'_slide_from_the_start_A": 0.21, "largest_change_in_a_distance_under_3.5_A_from_the_start_A": 0.36, "guest's_Bader_charge_e": -1.53}, "notes_on_the_results": {"doubts": ["In r²SCAN and PBEsol and LAK this cell or the clean one lacks the second, refined self-consistent run, so their difference is less sure."]}}], "the_boundary": {"about": "In r²SCAN, for the clean boundary in the periodic bicrystal. A bond joins atoms within 3.8 Å. An atom is disturbed if its neighbours lie, as a root mean square, over a tenth of the shortest bond from their places in either grain.", "lattice_constants_A": [3.151, 3.151, 3.151], "energy_J_m2": 2.053, "excess_volume_A3_per_A2": 0.22, "repeat's_area_A2": 28.9, "the_boundary's_plane_is": "a glide plane", "disturbed_atoms_per_nm2": 34.6, "net_bonds_missing_per_nm2": 6.9, "shortest_distances_A": {"bicrystal": {"Mo–Mo": 2.45}, "bulk": {"Mo–Mo": 2.73}}}, "structure_at_3.46_guests_per_nm2": {"guest's_place_among_the_atoms_between_counted_from_0": 16, "repeat_in_the_plane_A": [[3.1508, 0.0, 0.0], [-1.5754, 9.186, 0.0]], "lower_crystal": {"fills_the_heights_below_A": 3.346, "vectors_A": [[3.1508, 0.0, 0.0], [1.5754, 9.186, 0.0], [1.5754, 2.1614, 0.5404]], "atoms_A": [["Mo", 1.976, 3.429, 6.858]]}, "atoms_between_A": [["Mo", -1.172, 8.828, 3.617], ["Mo", 1.973, 1.805, 4.156], ["Mo", 0.397, 3.974, 4.7], ["Mo", 1.975, 6.136, 5.248], ["Mo", 0.399, 8.285, 5.782], ["Mo", 0.401, 1.259, 6.306], ["Mo", 1.969, 3.422, 6.849], ["Mo", 0.399, 5.598, 7.414], ["Mo", -1.161, 7.733, 7.973], ["Mo", 1.975, 0.719, 8.466], ["Mo", 0.36, 2.862, 8.984], ["Mo", 1.931, 4.991, 9.526], ["Mo", 0.422, 7.119, 10.239], ["Mo", 0.438, 0.312, 10.545], ["Mo", 1.839, 2.319, 11.292], ["Mo", 0.209, 4.434, 11.596], ["N", -1.072, 7.706, 11.622], ["Mo", 0.582, 8.782, 12.671], ["Mo", -0.793, 6.365, 13.127], ["Mo", 1.215, 4.106, 13.84], ["Mo", 2.778, 1.953, 14.092], ["Mo", -0.649, 9.007, 14.911], ["Mo", 0.934, 6.851, 15.312], ["Mo", -0.525, 4.681, 15.907], ["Mo", 1.046, 2.498, 16.419], ["Mo", 2.579, 0.374, 16.978], ["Mo", -0.576, 7.371, 17.53], ["Mo", 1.012, 5.222, 18.046], ["Mo", 2.585, 3.062, 18.584], ["Mo", 1.007, 0.905, 19.137], ["Mo", 1.004, 7.924, 19.67], ["Mo", -0.569, 5.759, 20.218], ["Mo", 1.009, 3.602, 20.754], ["Mo", 2.581, 1.444, 21.292], ["Mo", -0.575, 8.468, 21.837], ["Mo", 1.003, 6.306, 22.374], ["Mo", -0.569, 4.143, 22.918]], "upper_crystal": {"fills_the_heights_above_A": 23.189, "vectors_A": [[-3.1508, 0.0, 0.0], [-1.5754, -9.186, 0.0], [-1.5754, -2.1614, 0.5404]], "atoms_A": [["Mo", -0.573, 5.766, 20.217]]}}, "run_times": ["r²SCAN relaxation between two leads, in our DFT code (62 atoms): 21 s on one H200.", "r²SCAN relaxation of a bicrystal and its third vector, in our DFT code, 2 runs (144 to 145 atoms): 89 to 180 s each on 32 vCPUs (AMD EPYC).", "r²SCAN relaxation between two leads, in our DFT code, 2 runs (63 to 187 atoms): 182 to 784 s each on 32 vCPUs (Intel Xeon).", "r²SCAN transmission in our DFT code, in which at least one calculation stopped for want of memory (277 atoms): 754 s on 32 vCPUs (Intel Xeon).", "r²SCAN transmission in our DFT code (277 atoms): 464 s on one H100.", "PBEsol transmission in our DFT code, in which at least one calculation stopped for want of memory (277 atoms): 1,762 s on 32 vCPUs (Intel Xeon).", "PBEsol transmission in our DFT code (277 atoms): 402 s on one H100.", "LAK transmission in our DFT code, in which at least one calculation stopped for want of memory: 485 s on 32 vCPUs (AMD EPYC).", "LAK transmission in our DFT code (277 atoms): 511 s on one H100.", "r²SCAN transmission in our DFT code, 2 runs (92 to 93 atoms): 1,197 to 2,935 s each on 32 vCPUs (AMD EPYC, Intel Xeon).", "PBEsol transmission in our DFT code, 2 runs (92 to 93 atoms): 1,364 to 4,068 s each on 32 vCPUs (Intel Xeon).", "LAK transmission in our DFT code, 2 runs (92 to 93 atoms): 1,602 to 1,634 s each on 32 vCPUs (AMD EPYC, Intel Xeon).", "r²SCAN relaxation of a bicrystal and its third vector, in our DFT code, 2 runs (48 to 49 atoms): 42 to 180 s each on 16 vCPUs (AMD EPYC, Intel Xeon 6975P-C)."]}